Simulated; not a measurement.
{"formula": "As2SeS2", "space_group": "P2_1/c", "property": "Seebeck coefficient against doping and temperature", "of": {"carriers": "electrons"}, "method": {"name": "Boltzmann equation at a constant relaxation time, on HSE06's bands with spin–orbit coupling, as our own script fitted them to its levels and r²SCAN's", "program": "The DFT code and BoltzTraP2 26.3.1", "known_error": "In our only tests with gaps over 1 eV in r²SCAN, on three oxides and TiCoSb, whose gaps reach 2.2 eV, it fell short of all 14 measured coefficients, typically by a third. Our checks add no k-points between the lines that a note describes, so a value can occasionally be off by several times what they show, above all where many bands cross near an edge, as in a supercell."}, "notes": ["Each mass is that of one parabolic band with as many electrons and the same conductivity or Seebeck coefficient.", "The values without an axis are for grains of all orientations side by side. In so low a symmetry the axes are the conductivity's principal ones, which are found anew at each doping and temperature.", "While one sign of carrier conducts, the coefficient depends on how the relaxation time changes with energy, and not on its length. The second set of values has scattering in proportion to the density of states, which in doped crystals missed measurements by more, nearly always falling short, and sometimes had the wrong sign.", "The highest power factor is sought among the dopings of 10¹⁷ to 10²¹ per cm³ that give the coefficient the carriers' own sign, and leave the Fermi level within 0.5 eV of the gap.", "Doping only moves the Fermi level in the static crystal's bands, which is crude at 10²¹ per cm³. Phonon drag and polarons are left out, and whether the crystal can be so doped or so heated isn't calculated.", "The remaining notes are on the crystal's structure and ground state.", "The gap in r²SCAN+rVV10 is typically 20 to 30% too narrow, by our tests."], "caution": "The crystal's structure or ground state is in some doubt; see the notes after the results.", "values": {"net_doping_per_cm3": [1e+18, 1e+19, 1e+20, 1e+21], "seebeck_coefficient_microvolt_per_K": {"300 K": [-446, -252, -90, -9], "600 K": [-534, -337, -154, -36], "900 K": [-586, -389, -200, -66]}, "seebeck_coefficient_with_scattering_by_density_of_states_microvolt_per_K": {"300 K": [-404, -211, -58, 23], "600 K": [-485, -288, -108, 23], "900 K": [-531, -333, -144, 9]}, "seebeck_coefficient_by_axis_microvolt_per_K": {"best conducting": {"300 K": [-444, -250, -89, -4], "600 K": [-532, -335, -152, -20], "900 K": [-582, -384, -194, -43]}, "second": {"300 K": [-457, -262, -98, -8], "600 K": [-547, -350, -166, -51], "900 K": [-604, -406, -217, -94]}, "third": {"300 K": [-442, -247, -83, -36], "600 K": [-525, -328, -145, -72], "900 K": [-582, -385, -198, -101]}}, "conductivity_over_relaxation_time_1e18_per_ohm_m_s": {"300 K": [0.05, 0.49, 4.7, 28], "600 K": [0.047, 0.47, 4.5, 26], "900 K": [0.043, 0.42, 4.0, 25]}, "conductivity_over_relaxation_time_by_axis_1e18_per_ohm_m_s": {"best conducting": {"300 K": [0.098, 0.97, 9.1, 50], "600 K": [0.091, 0.91, 8.6, 47], "900 K": [0.082, 0.82, 7.7, 43]}, "second": {"300 K": [0.026, 0.26, 2.8, 20], "600 K": [0.027, 0.27, 2.8, 20], "900 K": [0.027, 0.27, 2.6, 20]}, "third": {"300 K": [0.025, 0.25, 2.2, 12], "600 K": [0.022, 0.22, 2.0, 13], "900 K": [0.019, 0.19, 1.8, 13]}}, "undoped_seebeck_coefficient_microvolt_per_K": {"900 K": -387}, "undoped_seebeck_coefficient_with_scattering_by_density_of_states_microvolt_per_K": {"900 K": -898}, "undoped_seebeck_coefficient_by_axis_microvolt_per_K": {"best conducting": {"900 K": -668}, "second": {"900 K": -95}, "third": {"900 K": -5}}, "undoped_conductivity_over_relaxation_time_1e18_per_ohm_m_s": {"900 K": 0.00011}, "undoped_conductivity_over_relaxation_time_by_axis_1e18_per_ohm_m_s": {"best conducting": {"900 K": 0.00018}, "second": {"900 K": 8.9e-05}, "third": {"900 K": 6.7e-05}}, "undoped_carriers_of_each_sign_per_cm3": {"900 K": 1800000000000000.0}, "fermi_level_above_the_conduction_band_bottom_eV": {"300 K": [-0.07, -0.01, 0.1, 0.42], "600 K": [-0.2, -0.07, 0.08, 0.41], "900 K": [-0.34, -0.16, 0.04, 0.38]}, "conductivity_mass_in_electron_masses": {"300 K": [0.57, 0.57, 0.6, 1.0], "600 K": [0.6, 0.6, 0.63, 1.1], "900 K": [0.66, 0.66, 0.7, 1.1]}, "seebeck_mass_in_electron_masses": {"300 K": [0.69, 0.69, 0.68, null], "600 K": [0.68, 0.68, 0.68, 0.6], "900 K": [0.69, 0.69, 0.69, 0.76]}, "highest_power_factor_over_relaxation_time_1e10_W_per_m_K2_s": {"300 K": 4.1, "600 K": 11, "900 K": 17}, "doping_at_that_power_factor_per_cm3": {"300 K": 4e+19, "600 K": 1e+20, "900 K": 2e+20}, "seebeck_coefficient_at_that_power_factor_microvolt_per_K": {"300 K": -141, "600 K": -146, "900 K": -157}, "gap_of_these_bands_eV": 1.8}, "structure": {"cell": {"a": 4.483, "b": 9.459, "c": 11.922, "beta": 107.48}, "sites": [["As", "4e", 0.053, 0.1288, 0.2786], ["As", "4e", 0.288, 0.673, 0.9832], ["Se", "4e", 0.1803, 0.0825, 0.6633], ["S", "4e", 0.0603, 0.7044, 0.5987], ["S", "4e", 0.3688, 0.6313, 0.3831]], "relaxed_in": "r²SCAN+rVV10", "starting_structure": "a calculated one from the Materials Project"}, "ground_state": {"method": "r²SCAN+rVV10", "program": "dft", "energy_above_hull_meV_per_atom": 20, "magnetic_order": "none"}, "notes_on_the_results": {"notes": ["The bands are r²SCAN's, corrected by a fit to HSE06's own levels at 36 k-points. Near the edges the fit misses a point that is left out of it by about 2 meV, on average.", "The bands have a gap of 1.80 eV, against a gap of 1.26 eV in r²SCAN with spin–orbit coupling.", "Within 0.3 eV of their bottom, the conduction bands have minima at Γ (one valley).", "The sums count the calculated bands' states within 1.2 eV of the band edges, with BoltzTraP2's limit on the Fermi function's argument (fd._FD_XMAX) set to 60. For the second set, our script finds the mean squared velocity at each energy in bins of 0.005 meV, on up to eight randomly shifted k-meshes.", "BoltzTraP2 interpolated the bands from 1,516 k-points that symmetry leaves distinct, and misses further points near the edges by about 1 meV. The crystal's lattice planes lie up to 11.4 Å apart, so each k-point near a band edge was put on a line of 16 across the zone, at right angles to those planes. As a check, the sums were repeated with lines of half as many, and with a Fourier series that is smoother from one line to the next, each time with other random shifts. That changes the given tables of Seebeck coefficients and conductivities by 3% or less, with a coefficient's size taken as at least 86 μV/K and at most 500. A Seebeck mass is also null where the coefficient is under 10 μV/K in size.", "The undoped values hang on the gap, and the coefficient above all on the assumption that electrons and holes have the same relaxation time. At 900 K they hold only for a perfect crystal, since a real one's defects can outnumber so few carriers. At 300 and 600 K so few carriers cross the gap that they aren't given.", "The remaining notes are on the crystal's structure and ground state.", "The crystal's relaxation moved far from the starting structure.", "The crystal lies 20 meV per atom above another structure of this formula, one from our own calculations in space group P2_1/c too but with its atoms arranged differently."]}, "run_times": {"this_property": ["r²SCAN single point (20 atoms, 20 k-points): 13 s on 4 vCPUs (AMD EPYC).", "r²SCAN single point (20 atoms, 84 k-points): 14 s on 16 vCPUs (AMD EPYC).", "r²SCAN single point with band energies, 2 runs (20 atoms, 20 k-points): 9 s (bands at 19 k-points) and 15 s (bands at 63 k-points) on 16 vCPUs (AMD EPYC).", "r²SCAN+SOC single point with band energies, 9 runs (20 atoms, 20 k-points): from 23 s (bands at 4 k-points) to 97 s (bands at 58 k-points) on 16 vCPUs, summing to 9.2 min.", "Gaussian-process model of a hybrid's correction to the bands, 3 runs: 2 to 3 s each on 4 vCPUs (AMD EPYC), summing to 7 s.", "HSE06+SOC single point with band energies, 4 runs (20 atoms, 8 k-points, light settings): from 2.0 min to 3.3 min (both of those: bands at 6 k-points) on 32 vCPUs (Intel Xeon), summing to 11 min.", "r²SCAN+SOC single point with band energies, 19 runs (20 atoms, 20 k-points): from 59 s (bands at 66 k-points) to 8.4 min (bands at 65 k-points) on 16 vCPUs (Intel Xeon), summing to 59 min.", "BoltzTraP2, band interpolation and Boltzmann transport, 3 runs (20 atoms, 16 bands): from 20 s (764 irreducible k-points) to 51 s (1,516 irreducible k-points) on 4 vCPUs (AMD EPYC), summing to 1.9 min.", "BoltzTraP2, band interpolation and search for valleys (20 atoms, 16 bands, 280 irreducible k-points): 5 s on 4 vCPUs (AMD EPYC).", "Together these used 24 vCPU-hours."]}}